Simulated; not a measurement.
{"material": "amorphous Zn₇₄Si₁₄In₁₂ oxide", "nominal_atomic_percent": {"In": 5.45, "O": 54.55, "Si": 6.36, "Zn": 33.64}, "how_its_cells_were_made": "The learned potential PET-MAD-S 1.6 cooled 6 melts of about 99 atoms (starting temperature 2500 to 2700 K) at 54 to 60 K/ps, with its pressure corrected to DFT's, to 45% of their starting temperature, and then to 300 K in a few ps. VASP, in r²SCAN+rVV10 without spin, then relaxed each glass's atoms and volume at 0 K. Springs kept the hot anions from pairing. So fast a quench leaves more disorder than a real glass has, and the composition may really crystallise or unmix.", "cell": "Number 2 of 6. One cell's values scatter about the glass's.", "atoms_in_the_cell": {"In": 6, "O": 55, "Si": 6, "Zn": 34}, "structure": {"method": "A learned potential's quench, last relaxed in r²SCAN+rVV10 by our DFT code.", "cubic_cell_side_angstrom": 10.733, "positions_angstrom": {"In": [[7.86, 9.57, 9.62], [9.03, 4.35, 5.89], [8.05, 2.89, 8.83], [1.14, 8.05, 9.25], [6.34, 6.61, 4.41], [4.43, 8.45, 9.42]], "O": [[10.63, 7.18, 3.17], [3.4, 1.51, 10.23], [5.4, 4.2, 3.06], [8.53, 8.65, 0.59], [7.12, 1.49, 4.15], [5.82, 6.92, 2.36], [2.59, 3.27, 1.82], [8.9, 0.71, 9.31], [2.44, 2.2, 5.3], [9.68, 9.26, 5.52], [2.61, 9.59, 9.3], [8.1, 7.12, 3.44], [0.47, 0.47, 0.0], [6.49, 8.6, 5.22], [1.15, 10.35, 4.83], [5.48, 1.67, 1.28], [2.95, 6.79, 9.33], [7.54, 8.41, 7.83], [8.64, 1.88, 1.61], [2.25, 4.3, 9.52], [5.59, 4.5, 10.71], [2.58, 5.31, 7.08], [9.73, 3.62, 9.75], [0.97, 8.22, 0.58], [3.82, 0.93, 7.26], [9.66, 1.02, 4.93], [10.6, 9.69, 8.5], [8.32, 2.66, 6.83], [7.39, 5.17, 8.69], [9.39, 6.38, 6.29], [10.27, 6.63, 8.96], [1.86, 4.96, 4.23], [6.61, 10.61, 6.78], [4.52, 6.04, 5.29], [4.74, 5.09, 8.38], [4.93, 2.83, 5.8], [2.98, 6.05, 2.0], [4.25, 0.42, 4.66], [5.91, 7.03, 9.89], [0.32, 2.09, 2.65], [6.36, 9.98, 2.4], [5.86, 10.14, 9.7], [3.14, 8.02, 4.02], [0.18, 4.18, 6.92], [1.58, 7.81, 6.95], [4.87, 8.47, 7.28], [6.96, 4.83, 5.47], [6.13, 2.36, 8.88], [9.55, 4.15, 3.87], [0.21, 4.82, 1.21], [0.73, 1.46, 8.36], [9.95, 10.0, 2.9], [4.04, 8.97, 0.77], [2.45, 0.2, 2.25], [8.31, 5.15, 1.09]], "Si": [[6.36, 8.97, 6.81], [10.53, 0.43, 9.22], [5.98, 5.5, 9.47], [3.08, 5.36, 8.6], [3.88, 1.58, 5.78], [10.27, 10.33, 4.46]], "Zn": [[0.86, 3.97, 2.92], [4.07, 7.61, 2.05], [9.18, 2.29, 3.55], [7.07, 1.04, 2.17], [4.92, 2.66, 10.31], [6.0, 10.36, 4.27], [2.16, 4.9, 0.69], [5.03, 10.59, 0.84], [9.44, 3.46, 0.96], [3.35, 7.46, 6.02], [0.61, 3.4, 8.66], [6.35, 3.21, 4.47], [3.74, 5.14, 3.65], [8.48, 6.7, 8.0], [2.09, 1.66, 0.88], [1.68, 1.37, 3.75], [7.24, 8.27, 1.99], [9.45, 7.53, 4.74], [6.41, 5.22, 1.59], [2.2, 9.68, 0.7], [7.98, 1.01, 5.96], [0.5, 6.15, 7.08], [2.57, 0.7, 8.7], [4.36, 2.85, 2.19], [1.79, 3.94, 5.86], [10.15, 0.65, 1.57], [1.7, 6.83, 3.31], [5.22, 4.64, 6.5], [10.18, 8.39, 1.67], [0.58, 9.4, 6.65], [9.73, 5.63, 10.47], [2.92, 9.86, 3.82], [5.52, 0.72, 8.22], [9.33, 5.73, 2.67]]}}, "density": {"method": "The volume that VASP's r²SCAN+rVV10 gave after the learned potential's quench.", "known_error": "It was 4% from the measured density (root mean square) in 45 oxide glasses and dense films.", "g_per_cm3": 5.32}, "thermal_conductivity": {"method": "Calculated by the harmonic theory of Allen and Feldman, in r²SCAN+rVV10 without spin, by our plane-wave PAW DFT code. That relaxed the cell's atoms again at its volume, to 0.003 eV/Å, and found its force constants by perturbation theory, at 500 eV and Γ. They were interpolated to 4×4×4 wavevectors, with the long-ranged forces of the Born charges. A mode's diffusivity sums its couplings to the others by the heat flux, and we gave that sum's delta function a Gaussian's standard deviation of 0.96 meV, which is four spacings of the lower half of the modes. The modes have Bose–Einstein statistics, and the structure is frozen at every temperature. Anharmonicity, the long free paths of sound waves, any electrons' heat and a film's interfaces are left out.", "known_error": "It usually reads low, and it failed its check on films. For about 55 bulk oxide glasses at room temperature, it gave a median 0.8 of the measured value, and 0.65 to 1.1 for eight in ten. About a quarter of those were measured as diffusivities, which we multiplied by our own heat capacities. For 19 oxide and nitride films the median was 0.8 too, but that range was 0.5 to 1.6, and it predicted the changes between one laboratory's films no better than assuming none. In–Zn and In–Ga–Zn oxides read 0.45 to 0.75, and no oxide of Hf or Zr could be checked. Other temperatures are nearly unchecked, and the cold values can be much lower still, as Si₃N₄'s was at 100 K.", "at_300_k_w_per_m_k": 0.72, "along_x_y_and_z_at_300_k_w_per_m_k": [0.745, 0.738, 0.677], "by_temperature_w_per_m_k": {"100 K": 0.449, "150 K": 0.565, "200 K": 0.638, "250 K": 0.687, "300 K": 0.72, "400 K": 0.76, "500 K": 0.782, "600 K": 0.795}}, "dielectric_response": {"method": "Perturbation theory in r²SCAN+rVV10 by our DFT code, on a shifted 2×2×2 mesh, with the ions' part from the harmonic modes at Γ. One soft mode can dominate that part in a cell.", "known_error": "These weren't themselves checked against measurements. In 356 oxide cells both constants were a median 2% above those of a method in VASP, whose static constant erred by about 25% against measured oxides. That one was 1.6 to 1.8 times too high for five of nine films with much La or Zr, and only 0.4 to 0.6 of the four highest measured constants, those of Nb₂O₅, SrTa₂O₆, LaLuO₃ and a bismuth borate.", "electronic_dielectric_constant": 3.86, "static_dielectric_constant": 12.2, "mean_born_charges_e": {"In": 3.16, "O": -1.99, "Si": 3.2, "Zn": 2.09}}, "run_times": ["r²SCAN+rVV10 relaxation, perturbation theory with a field and Allen–Feldman sums in our DFT code (101 atoms): 424 s on 16 vCPUs (AMD EPYC)."]}